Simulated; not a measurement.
{"title": "HBr turning OH into H₂O, on bare monoclinic HfO₂(-111) (after 1 HBr)", "sort": "an anion's removal by an acid", "process": "chemical etching, by neutral molecules or atoms in a vacuum, with no ions, light or solvent", "equation": "*Hf + *OH + HBr(g) → *Hf–Br + H₂O(g)", "notation": "A star marks an atom that is bound to the rest of the solid, a dot a dangling bond, and (g) one molecule or atom in the gas. A cation is written with every halogen that touches it, shared ones included, and without its other anions, so that isn't its valence.", "surface": "bare monoclinic HfO₂(-111). The surface had already been through *Hf + *O + HBr(g) → *Hf–Br + *O–H. Each earlier step gave the lowest such product that a search found, whatever its barrier.", "molecules": ["HBr, hydrogen bromide"], "series": [{"series": "A molecule parts over two of the surface's atoms (the etchant: HBr; the proton's relay: none; the earlier steps: 1 × HBr on one anion; the atoms to which its halves are drawn: a cation and OH)", "what_changes": "the surface and its site", "here": "bare monoclinic HfO₂(-111); Hf and OH"}, {"series": "A molecule parts over two of the surface's atoms (the etchant: HX; the proton's relay: none; the surface: bare monoclinic HfO₂(-111); the earlier steps: 1 × HX on one O; the atoms to which its halves are drawn: Hf and OH)", "what_changes": "the halogen X", "here": "Br"}], "method": {"slab": "The slab was cut from the bulk crystal, with 3 trilayers, of which the lowest is held. Its back is bare and relaxed. For this record DFT relaxed all but the 36 held atoms of the slab's 110 (Hf₃₆HO₇₂Br), in a periodic cell of 11.87 by 12.09 Å at 114° (1.31 nm²) that is 25 Å high.", "dft": "Plane-wave PAW DFT, with a cutoff of 540 eV (around which the plane waves fade out), the Γ point alone, Gaussian smearing of 0.01 eV and a dipole correction. Each gas is one molecule in a box, at the same cutoff. Structures were converged on r²SCAN+rVV10's own forces, to 0.03 eV/Å unless a doubt says otherwise, by our optimiser, in which a learned potential only chooses the next point. Each energy is then a single point with a search for lower electronic states, magnetic ones included. The values in HSE06-D3(BJ), rev-vdW-DF2, RPBE and ωB97M-V are such single points on r²SCAN+rVV10's structures, and not those methods' own minima or saddles. RPBE has no dispersion term, so can put a state that dispersion binds, as it does a large adsorbed molecule, far too high.", "search": "Paths were searched with the potential PET-MAD (PET-MAD-S 1.6, learned from r²SCAN without spin), with D3(BJ) added. From 3 choices of reacting atoms it relaxed 97 poses with the bonds half made, tried to climb from 4 of them to saddles, and drove the bonds from 10 other starts, and found 12 paths, repeats included. The choices were of these sorts: over two bonded atoms; over two atoms that aren't bonded. One of the lowest paths was then tried in DFT. Each saddle has a negative curvature in DFT, and was followed down on both sides. A lower path, or another reaction altogether, may exist. Any barrier between the gas and the path's start wasn't searched for in DFT. Beside those counts, a second search from 24 new starts, with another learned potential, offered DFT two further paths. The lowest product was also sought by a second search, from new starts. DFT also relaxed an adsorbed form that an earlier search had met on this surface, for this step or another. That gave the adsorbed complex. DFT also relaxed another form of the surface before the step, which a separate search for this surface's adsorbed forms had reached.", "zero_point_terms": "They are harmonic, from the vibrations of 11 atoms at and around the reacting bonds, with all the others held.", "warnings": "The optimiser's points go through the program's interface for dynamics, which can warn of a trajectory's energy whenever the search jumps to an unrelated structure. A real change of electronic state at a given structure shows against its single point, and is then listed as a doubt."}, "known_errors": ["This sort of step hasn't been checked against measurements. Where 17 saddles from the same search were set against experiments, mostly for small molecules on silicon and metals, r²SCAN+rVV10's energy from the gas was off by 0.38 eV on average (70% of their mean size), and too low in 16.", "In a random 44 steps with a whole barrier, a harder search from another seed moved that by a mean 0.04 eV (3%), and lowered no highest saddle by over 0.05 eV, but in two it found only a barrier 0.3 or 0.5 eV (5 or 48%) higher. Of eight with a partial or stray path, it lowered one by 1.05 eV (75% of those barriers' mean). Of 11 with no barrier, it gave a saddle in one. ", "Energies are electronic ones, extrapolated to no smearing, with no zero-point, thermal or entropy terms and no spin–orbit coupling. They hold for this slab and coverage, and the slab's size wasn't varied for this case.", "A surface that earlier steps prepared may not be in its lowest form. "], "doubts": ["Some of these results are doubtful; see the notes after them."], "reacting_bonds": {"mechanism_searched": "The molecule's Br goes to Hf. Its H goes to OH, which leaves as H₂O.", "site_and_mechanism": "over two bonded atoms", "bonds_to_form": ["Hf99–Br111", "O106–H112"], "bonds_to_break": ["Br111–H112"], "bonds_free_to_break_or_stay": ["O106–Hf82", "O106–Hf99"]}, "outcome": "One saddle was found on the path. The step's largest rise is from the path's end to the products apart. Once what leaves is taken away, Br109 moves by 1.7 Å and bonds to Hf98. No path with both motions was calculated, and one may rise higher.", "values": [{"quantity": "barrier", "definition": "The energy of the saddle less that of the adsorbed complex. The path itself starts 0.30 eV above the latter, and no barrier between those two was calculated.", "eV": {"r²SCAN+rVV10": 0.39, "HSE06-D3(BJ)": 0.4, "rev-vdW-DF2": 0.39, "RPBE": 0.38, "ωB97M-V": 0.38}, "agreement": "The slab's 4 methods with dispersion span 0.02 eV, or 5% of r²SCAN+rVV10's value.", "zero_point_term_to_add_eV": {"r²SCAN+rVV10": 0.01}}, {"quantity": "saddle's energy from the gas", "definition": "The energy of the saddle less that of the reactants apart. It's negative where the saddle lies below the gas's level.", "eV": {"r²SCAN+rVV10": -0.39, "HSE06-D3(BJ)": -0.41, "rev-vdW-DF2": -0.29, "RPBE": 0.2, "ωB97M-V": -0.27}, "agreement": "The slab's 4 methods with dispersion agree on the sign, and span 0.14 eV, or 36% of r²SCAN+rVV10's value. RPBE, without dispersion, has the opposite sign to r²SCAN+rVV10.", "zero_point_term_to_add_eV": {"r²SCAN+rVV10": 0.03}}, {"quantity": "reverse barrier", "definition": "The energy of the saddle less that of the path's end.", "eV": {"r²SCAN+rVV10": 0.53, "HSE06-D3(BJ)": 0.58, "rev-vdW-DF2": 0.43, "RPBE": 0.36, "ωB97M-V": 0.55}, "agreement": "The slab's 4 methods with dispersion span 0.15 eV, or 28% of r²SCAN+rVV10's value.", "zero_point_term_to_add_eV": {"r²SCAN+rVV10": -0.13}}, {"quantity": "largest rise", "definition": "Each method's own largest rise from one state to a later one, between the reactants and the products, among the states that it calculated. In r²SCAN+rVV10 it's from the path's end to the products apart.", "eV": {"r²SCAN+rVV10": 0.73, "HSE06-D3(BJ)": 0.63, "rev-vdW-DF2": 0.61, "RPBE": 0.38, "ωB97M-V": 0.6}, "agreement": "The slab's 4 methods with dispersion span 0.13 eV, or 18% of r²SCAN+rVV10's value.", "zero_point_term_to_add_eV": {"r²SCAN+rVV10": -0.11}}, {"quantity": "adsorption energy", "definition": "The energy of the adsorbed complex less that of the reactants apart. It's negative where the gas binds, before it reacts. Only places near the reacting sites were searched.", "eV": {"r²SCAN+rVV10": -0.78, "HSE06-D3(BJ)": -0.81, "rev-vdW-DF2": -0.68, "RPBE": -0.17, "ωB97M-V": -0.65}, "agreement": "The slab's 4 methods with dispersion agree on the sign, and span 0.16 eV, or 21% of r²SCAN+rVV10's value. RPBE, without dispersion, has the same sign as r²SCAN+rVV10.", "zero_point_term_to_add_eV": {"r²SCAN+rVV10": 0.02}}, {"quantity": "reaction energy", "definition": "The energy of the products apart less that of the reactants apart. It's negative where the step releases energy. The surface after was relaxed from this path's end, and may not be in its lowest form.", "eV": {"r²SCAN+rVV10": -0.18, "HSE06-D3(BJ)": -0.36, "rev-vdW-DF2": -0.11, "RPBE": 0.03, "ωB97M-V": -0.21}, "agreement": "The slab's 4 methods with dispersion agree on the sign, and span 0.25 eV, or 139% of r²SCAN+rVV10's value.", "zero_point_term_to_add_eV": {"r²SCAN+rVV10": 0.05}}, {"quantity": "reaction energy to the lowest product found"}, {"quantity": "reaction energy before anything leaves", "definition": "The energy of the path's end less that of the reactants apart.", "eV": {"r²SCAN+rVV10": -0.92, "HSE06-D3(BJ)": -0.99, "rev-vdW-DF2": -0.72, "RPBE": -0.16, "ωB97M-V": -0.82}, "agreement": "The slab's 4 methods with dispersion agree on the sign, and span 0.27 eV, or 29% of r²SCAN+rVV10's value. RPBE, without dispersion, has the same sign as r²SCAN+rVV10.", "zero_point_term_to_add_eV": {"r²SCAN+rVV10": 0.16}}, {"quantity": "desorption energy of what leaves", "definition": "The energy of the products apart less that of the path's end. It includes the surface's relaxation afterwards, and no barrier to it was searched for.", "eV": {"r²SCAN+rVV10": 0.73, "HSE06-D3(BJ)": 0.63, "rev-vdW-DF2": 0.61, "RPBE": 0.19, "ωB97M-V": 0.6}, "agreement": "The slab's 4 methods with dispersion agree on the sign, and span 0.13 eV, or 18% of r²SCAN+rVV10's value. RPBE, without dispersion, has the same sign as r²SCAN+rVV10.", "zero_point_term_to_add_eV": {"r²SCAN+rVV10": -0.11}}, {"quantity": "reaction energy, from a lower form of the surface", "definition": "The reaction energy to the lowest product found, but counted from another form of the surface before the step, which lies 0.06 eV lower in r²SCAN+rVV10 (with Hf90–Br109 formed, and Hf88–Br109 parted). This case's series take this value.", "eV": {"r²SCAN+rVV10": -0.18, "HSE06-D3(BJ)": -0.39, "rev-vdW-DF2": -0.13, "RPBE": -0.04, "ωB97M-V": -0.2}, "agreement": "The slab's 4 methods with dispersion agree on the sign, and span 0.26 eV, or 144% of r²SCAN+rVV10's value. RPBE, without dispersion, has the same sign as r²SCAN+rVV10."}], "rate_constants": {"about": "log₁₀ of rates in s⁻¹ over one saddle at one site, by harmonic transition-state theory. Each takes its method's energies, and r²SCAN+rVV10's quantum vibrations of the atoms that the zero-point terms cover, with those under 50 cm⁻¹ raised to that. The spread is that of the methods with dispersion. It isn't the whole error, since tunnelling, other paths, anharmonic motion and the other atoms' entropy are left out. None is given where a barrier is too low for the theory, or from a molecule that the method binds by under 3kT. They haven't been checked against measurements, and aren't rates of growth or etching.", "tables": [{"of": "From the gas over the saddle. It's for a free site and an ideal gas at 1 Torr, and holds while adsorbed molecules mostly desorb again. None is given where they would mostly fill the site. The products lie above this saddle, so the whole step can be far slower.", "rates": [{"celsius": 600, "log10_per_second": {"r²SCAN+rVV10": null, "HSE06-D3(BJ)": null, "rev-vdW-DF2": 4.0, "RPBE": 1.2, "ωB97M-V": 3.9}}]}, {"of": "From the adsorbed complex over the saddle. The molecule can desorb instead, so this doesn't rank gases by how readily they react. The products lie above this saddle, so the whole step can be far slower.", "rates": [{"celsius": 25, "log10_per_second": {"r²SCAN+rVV10": 5.9, "HSE06-D3(BJ)": 5.8, "rev-vdW-DF2": 6.0, "RPBE": 6.1, "ωB97M-V": 6.1}, "spread_in_decades": 0.3}, {"celsius": 250, "log10_per_second": {"r²SCAN+rVV10": 8.8, "HSE06-D3(BJ)": 8.8, "rev-vdW-DF2": 8.9, "RPBE": 9.0, "ωB97M-V": 9.0}, "spread_in_decades": 0.2}, {"celsius": 600, "log10_per_second": {"r²SCAN+rVV10": 10.4, "HSE06-D3(BJ)": 10.4, "rev-vdW-DF2": 10.4, "RPBE": null, "ωB97M-V": 10.5}, "spread_in_decades": 0.1}]}, {"of": "Backwards from the path's end over the saddle. The molecule can desorb instead, so this doesn't rank gases by how readily they react.", "rates": [{"celsius": 25, "log10_per_second": {"r²SCAN+rVV10": 6.0, "HSE06-D3(BJ)": 5.1, "rev-vdW-DF2": 7.6, "RPBE": 8.8, "ωB97M-V": 5.6}, "spread_in_decades": 2.5}, {"celsius": 250, "log10_per_second": {"r²SCAN+rVV10": 9.0, "HSE06-D3(BJ)": 8.5, "rev-vdW-DF2": 9.9, "RPBE": null, "ωB97M-V": 8.8}, "spread_in_decades": 1.4}, {"celsius": 600, "log10_per_second": {"r²SCAN+rVV10": 10.6, "HSE06-D3(BJ)": 10.3, "rev-vdW-DF2": 11.2, "RPBE": null, "ωB97M-V": 10.5}, "spread_in_decades": 0.9}]}]}, "notes": ["In the potential, 5 of the 12 paths that were found reached the product with no saddle.", "DFT's first path had no barrier, and ended on the surface, before anything left, at -1.02 eV from the reactants apart in r²SCAN+rVV10. It then tried the proposed paths whose products the potential put lower. This record gives the second path. The first's reaction energy, with any further reactions, is +0.29 eV."], "states": {"about": "All of these are r²SCAN+rVV10's, unless a key names another method. An atom's number is its place in the cell, and a bonded neighbour is any atom within about 1.3 times the sum of the covalent radii, which at a saddle can be a mere contact. Energies count from the surface before the step, with any arriving gas far away. An imaginary wavenumber is from DFT's curvature along a direction that the optimiser's model gave, so its size is a lower limit. Stiff vibrations are the harmonic ones above 1300 cm⁻¹, of the atoms around the reacting bonds alone. A slab's gap and edges are those of the whole thin slab at its k-points, surface states and underside included, so they aren't the material's own. Where a molecule has no bound empty level, its LUMO is a state of its box. The dipole is the whole cell's, and is positive where its positive end is on top.", "in_order": [{"state": "the surface before the step", "is": "a minimum", "lengths_Å": {"O106–Hf82": 2.18, "O106–Hf99": 2.13}, "stiff_vibrations_per_cm": [3577], "bonded_neighbours_Å": {"Hf82": "O85 2.06, O103 2.07, O75 2.18, O76 2.18, O106 2.18, O79 2.19, O64 2.19", "Hf99": "O75 2.00, O96 2.04, O78 2.11, O106 2.13, O105 2.19, O102 2.24", "O106": "H110 0.97, Hf99 2.13, Hf82 2.18"}, "bader_charges_e": {"Hf82": 2.72, "Hf99": 2.73, "O106": -1.31}, "gap_eV": {"r²SCAN+rVV10": 4.19, "HSE06-D3(BJ)": 5.13}, "band_edges_from_the_vacuum_eV": {"r²SCAN+rVV10": {"highest_filled": -6.85, "lowest_empty": -2.67}, "HSE06-D3(BJ)": {"highest_filled": -7.36, "lowest_empty": -2.23}}, "dipole_e_Å": -0.26}, {"state": "the arriving gas", "is": "a molecule of HBr", "lengths_Å": {"Br111–H112": 1.42}, "stiff_vibrations_per_cm": [2637], "bonded_neighbours_Å": {"Br111": "H112 1.42", "H112": "Br111 1.42"}, "bader_charges_e": {"Br111": -0.13, "H112": 0.13}, "homo_lumo_gap_eV": {"r²SCAN+rVV10": 6.8, "HSE06-D3(BJ)": 7.31}}, {"state": "the adsorbed complex", "is": "a minimum off the path, the lowest that was found with the gas whole, which may lie at another site", "energy_eV": -0.78, "lengths_Å": {"Br111–H112": 1.53, "Br111–Hf91": 2.92, "H112–Br109": 1.99}, "stiff_vibrations_per_cm": [1560, 3646], "bonded_neighbours_Å": {"Hf91": "O70 2.05, O87 2.10, O103 2.12, O101 2.12, O94 2.16, O79 2.28, Br111 2.92", "Br109": "Hf88 2.77", "Br111": "H112 1.53, Hf91 2.92", "H112": "Br111 1.53"}, "bader_charges_e": {"Hf91": 2.7, "Br109": -0.61, "Br111": -0.34, "H112": 0.26, "sum over the atoms from the gas": -0.08}, "gap_eV": {"r²SCAN+rVV10": 4.56, "HSE06-D3(BJ)": 5.68}, "dipole_e_Å": -0.2, "other_bonds_since_the_reactants": "Hf91–Br111 formed"}, {"state": "the path's start", "is": "a minimum", "energy_eV": -0.48, "lengths_Å": {"Hf99–Br111": 3.01, "O106–H112": 3.06, "Br111–H112": 1.43, "O106–Hf82": 2.16, "O106–Hf99": 2.16}}, {"state": "the saddle", "is": "a saddle", "energy_eV": -0.39, "lengths_Å": {"Hf99–Br111": 3.01, "O106–H112": 1.63, "Br111–H112": 1.5, "O106–Hf82": 2.19, "O106–Hf99": 2.25}, "angles_deg": {"H112–Br111–Hf99": 61, "O106–Hf99–Br111": 67, "Br111–H112–O106": 144, "Hf82–O106–H112": 153, "Hf99–O106–H112": 84}, "imaginary_wavenumber_per_cm": 118, "stiff_vibrations_per_cm": [1832, 3443], "bonded_neighbours_Å": {"Hf82": "O85 2.06, O103 2.08, O76 2.17, O75 2.17, O64 2.18, O79 2.19, O106 2.19", "Hf99": "O96 2.03, O75 2.04, O78 2.10, O105 2.17, O106 2.25, O102 2.26, Br111 3.01", "O106": "H110 0.98, Hf82 2.19, Hf99 2.25", "Br111": "H112 1.50, Hf99 3.01", "H112": "Br111 1.50"}, "bader_charges_e": {"Hf82": 2.72, "Hf99": 2.71, "O106": -1.29, "Br111": -0.31, "H112": 0.31}, "gap_eV": {"r²SCAN+rVV10": 4.14, "HSE06-D3(BJ)": 5.09}, "dipole_e_Å": -0.26}, {"state": "the path's end", "is": "a minimum", "energy_eV": -0.92, "lengths_Å": {"Hf99–Br111": 2.65, "O106–H112": 0.97, "Br111–H112": 2.56, "O106–Hf82": 2.29, "O106–Hf99": 2.44}, "stiff_vibrations_per_cm": [1611, 2842, 3606], "bonded_neighbours_Å": {"Hf82": "O85 2.06, O103 2.08, O76 2.12, O75 2.14, O64 2.14, O79 2.18, O106 2.29", "Hf99": "O96 2.04, O78 2.08, O75 2.12, O105 2.15, O102 2.27, O106 2.44, Br111 2.65", "O106": "H112 0.97, H110 1.01, Hf82 2.29, Hf99 2.44", "Br111": "Hf99 2.65", "H112": "O106 0.97"}, "bader_charges_e": {"Hf82": 2.71, "Hf99": 2.66, "O106": -1.28, "Br111": -0.67, "H112": 0.64}, "gap_eV": {"r²SCAN+rVV10": 3.91, "HSE06-D3(BJ)": 4.85}, "dipole_e_Å": -0.49}, {"state": "the surface after the step", "is": "a minimum", "lengths_Å": {"Hf99–Br111": 2.7}, "bonded_neighbours_Å": {"Hf82": "O85 2.05, O103 2.06, O76 2.14, O64 2.15, O79 2.16, O75 2.19, Br111 2.85", "Hf99": "O75 2.00, O78 2.07, O96 2.09, O105 2.14, O102 2.22, Br111 2.70", "Br111": "Hf99 2.70, Hf82 2.85"}, "bader_charges_e": {"Hf82": 2.67, "Hf99": 2.66, "Br111": -0.66}, "gap_eV": {"r²SCAN+rVV10": 4.1, "HSE06-D3(BJ)": 5.06}, "band_edges_from_the_vacuum_eV": {"r²SCAN+rVV10": {"highest_filled": -6.88, "lowest_empty": -2.78}, "HSE06-D3(BJ)": {"highest_filled": -7.41, "lowest_empty": -2.35}}, "dipole_e_Å": -0.31, "other_bonds_since_the_reactants": "Hf82–Br111 and Hf98–Br109 formed"}, {"state": "the leaving gas", "is": "a molecule of H₂O", "lengths_Å": {"O106–H112": 0.96}, "stiff_vibrations_per_cm": [1642, 3810, 3911], "bonded_neighbours_Å": {"O106": "H112 0.96, H110 0.96", "H112": "O106 0.96"}, "bader_charges_e": {"O106": -1.13, "H112": 0.57}, "homo_lumo_gap_eV": {"r²SCAN+rVV10": 7.22, "HSE06-D3(BJ)": 7.97}}]}, "structures": {"about": "Positions in Å of the reacting groups and the atoms that hold them, with the vacuum along +z. The minima and saddles are r²SCAN+rVV10's. The slab is periodic in its plane, so two bonded atoms may be printed a cell apart.", "the path's start": "O64 1.77 1.84 11.06; O75 -0.29 2.57 12.35; O76 2.56 -0.09 12.60; O78 -3.00 3.55 12.62; O79 2.40 3.67 12.86; Hf82 1.50 1.71 13.23; O85 0.26 0.14 13.72; O96 0.00 5.08 13.57; Hf99 -1.27 3.51 13.84; O102 -2.37 1.56 14.22; O103 3.28 1.67 14.31; O105 -2.35 5.39 14.30; O106 0.42 2.64 14.85; H110 0.90 3.27 15.43; Br111 -2.07 3.71 16.74; H112 -1.59 2.43 17.15", "the saddle": "O64 1.78 1.84 11.06; O75 -0.28 2.57 12.36; O76 2.56 -0.09 12.60; O78 -3.00 3.56 12.62; O79 2.40 3.67 12.86; Hf82 1.51 1.70 13.22; O85 0.26 0.14 13.74; O96 0.00 5.07 13.58; Hf99 -1.30 3.53 13.84; O102 -2.36 1.57 14.18; O103 3.28 1.66 14.31; O105 -2.36 5.38 14.28; O106 0.47 2.65 14.91; H110 1.00 3.37 15.32; Br111 -1.70 3.34 16.82; H112 -0.54 2.63 16.19", "the path's end": "O64 1.79 1.83 11.05; O75 -0.25 2.55 12.41; O76 2.56 -0.10 12.58; O78 -3.02 3.57 12.64; O79 2.40 3.65 12.87; Hf82 1.54 1.67 13.16; O85 0.29 0.16 13.81; O96 0.00 5.05 13.62; Hf99 -1.38 3.57 13.90; O102 -2.34 1.52 14.09; O103 3.28 1.64 14.30; O105 -2.37 5.44 14.23; O106 0.62 2.68 15.00; H110 1.05 3.49 15.43; Br111 -1.93 3.39 16.49; H112 0.21 2.19 15.74"}, "notes_on_the_results": {"doubts": ["By the surface after the step, Hf98–Br109 formed too. The equation doesn't show that, and the energies include it.", "In the adsorbed complex, from which the barrier counts, the gas is bonded to Hf91 and not to the reacting site. It binds there by 0.78 eV in r²SCAN+rVV10, so much of that value may be its release, and not the reaction's own barrier."]}, "run_times": ["search for the lowest product with the learned potential PET-MAD and D3(BJ), 2 runs (110 to 112 atoms): 417 to 470 s each on 16 vCPUs (AMD EPYC).", "r²SCAN+rVV10 relaxation, with the learned potential PET-MAD choosing the steps, 16 runs (108 to 112 atoms): 37 to 182 s each on 16 vCPUs (AMD EPYC, AMD EPYC 9755, Intel Xeon 6975P-C).", "r²SCAN+rVV10 single point, with a search for lower electronic states, 21 runs (108 to 112 atoms): 70 to 287 s each on 16 vCPUs (AMD EPYC, AMD EPYC 9755, Intel Xeon, Intel Xeon 6975P-C).", "r²SCAN+rVV10 relaxation of a molecule in the DFT code, with the learned potential PET-MAD choosing the steps, 3 runs (2 to 3 atoms): 13 to 28 s each on 8 vCPUs (AMD EPYC).", "r²SCAN+rVV10 single point of a molecule in the DFT code, with a search for lower electronic states, 3 runs (2 to 3 atoms): 16 to 22 s each on 8 vCPUs (AMD EPYC).", "relaxations with the learned potential PET-MAD and D3(BJ), 2 runs (109 to 110 atoms): 191 to 220 s each on 8 vCPUs (AMD EPYC).", "search for the step's paths with the learned potential PET-MAD and D3(BJ) (112 atoms): 2,073 s on 16 vCPUs (AMD EPYC).", "starts for a second search with the learned potential PET-MAD and D3(BJ) (112 atoms): 314 s on 8 vCPUs (AMD EPYC).", "searches for saddles and their ends with a learned potential, and not DFT (112 atoms): 14 s on one shared H100.", "single points on a second search's paths with the learned potential PET-MAD and D3(BJ) (112 atoms): 156 s on 4 vCPUs (AMD EPYC).", "r²SCAN+rVV10 search for saddles and their ends in the DFT code, with the learned potential PET-MAD choosing the steps, 2 runs (112 atoms): 186 to 405 s each on 16 vCPUs (AMD EPYC).", "first guesses at the step's saddles with the learned potential PET-MAD and D3(BJ) (112 atoms): 311 s on 16 vCPUs (AMD EPYC).", "relaxations with a learned potential, and not DFT (109 atoms): 20 s on one shared H100.", "checks of the proposed structures with the learned potential PET-MAD and D3(BJ) (112 atoms): 37 s on 8 vCPUs (AMD EPYC).", "rev-vdW-DF2 single point, with a search for lower electronic states, 3 runs (109 to 110 atoms): 44 to 111 s each on 16 vCPUs (AMD EPYC, AMD EPYC 9755).", "RPBE single point, with a search for lower electronic states, 3 runs (109 to 110 atoms): 50 to 116 s each on 16 vCPUs (AMD EPYC, AMD EPYC 9755, Intel Xeon 6975P-C).", "HSE06-D3(BJ) single point, with a search for lower electronic states, 2 runs (109 to 110 atoms): 19 to 21 s each on one H100.", "ωB97M-V single point, with a search for lower electronic states, 2 runs (109 to 110 atoms): 56 to 62 s each on one H100.", "rev-vdW-DF2 single point of a molecule in the DFT code, with a search for lower electronic states, 3 runs (2 to 3 atoms): 11 to 22 s each on 8 vCPUs (AMD EPYC).", "RPBE single point of a molecule in the DFT code, with a search for lower electronic states, 3 runs (2 to 3 atoms): 6 to 12 s each on 8 vCPUs (AMD EPYC).", "HSE06-D3(BJ) single point of a molecule in the DFT code, with a search for lower electronic states, 3 runs (2 to 3 atoms): 13 to 15 s each on 8 vCPUs (AMD EPYC).", "ωB97M-V single point of a molecule in the DFT code, with a search for lower electronic states, 3 runs (2 to 3 atoms): 33 to 42 s each on 8 vCPUs (AMD EPYC).", "HSE06-D3(BJ) single point, with a search for lower electronic states (110 atoms): 22 s on one H200.", "ωB97M-V single point, with a search for lower electronic states (110 atoms): 62 s on one H200.", "rev-vdW-DF2 single points on 3 structures in the DFT code, with a search for lower electronic states (112 atoms): 307 s on 16 vCPUs (AMD EPYC 9755).", "RPBE single points on 3 structures in the DFT code, with a search for lower electronic states (112 atoms): 286 s on 16 vCPUs (AMD EPYC 9755).", "HSE06-D3(BJ) single points on 3 structures in the DFT code, with a search for lower electronic states (112 atoms): 71 s on one H100.", "ωB97M-V single points on 3 structures in the DFT code, with a search for lower electronic states (112 atoms): 155 s on one H100.", "r²SCAN+rVV10 force constants by finite differences in the DFT code, 9 runs (109 to 112 atoms): 630 to 1,840 s each on 16 vCPUs (AMD EPYC, AMD EPYC 9755).", "r²SCAN+rVV10 force constants by finite differences in the DFT code, 3 runs (2 to 3 atoms): 20 to 65 s each on 8 vCPUs (AMD EPYC).", "rev-vdW-DF2 single points on 4 structures in the DFT code, with a search for lower electronic states (112 atoms): 399 s on 16 vCPUs (AMD EPYC 9755).", "RPBE single points on 4 structures in the DFT code, with a search for lower electronic states (112 atoms): 322 s on 16 vCPUs (AMD EPYC 9755).", "HSE06-D3(BJ) single points on 4 structures in the DFT code, with a search for lower electronic states (112 atoms): 76 s on one H100.", "ωB97M-V single points on 4 structures in the DFT code, with a search for lower electronic states (112 atoms): 186 s on one H100."]}